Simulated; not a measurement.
{"formula": "BaZn2P2", "space_group": "I4/mmm", "property": "Seebeck coefficient against doping and temperature", "of": {"carriers": "electrons"}, "method": {"name": "Boltzmann equation at a constant relaxation time, on r²SCAN's bands with spin–orbit coupling", "program": "The DFT code and BoltzTraP2 26.3.1", "known_error": "In our tests on six undoped semimetals at 300 K, it had the wrong sign in four, and missed the measured coefficients by 9 to 177 μV/K. In later tests with the DFT code on ScAs and WSi₂, whose bands overlap by over 1 eV, it had the right signs, and missed their small coefficients by up to 7 μV/K. In our tests on 18 doped crystals with gaps under 1 eV in r²SCAN, it missed 76 measured coefficients by 24 μV/K in the median, and nine in ten by under 100."}, "notes": ["BoltzTraP2 interpolated the bands from 167 k-points that symmetry leaves distinct, and misses further points near the edges by about 1 meV.", "The undoped values hang on the gap, and the coefficient above all on the assumption that electrons and holes have the same relaxation time.", "Each mass is that of one parabolic band with as many electrons and the same conductivity or Seebeck coefficient. Those are of the electrons alone, and count the undoped crystal's own among them.", "The values without an axis are for grains of all orientations side by side.", "While one sign of carrier conducts, the coefficient depends on how the relaxation time changes with energy, and not on its length. The second set of values has scattering in proportion to the density of states, which in doped crystals missed measurements by more, nearly always falling short, and sometimes had the wrong sign.", "The highest power factor is sought among the dopings of 10¹⁷ to 10²¹ per cm³ that give the coefficient the carriers' own sign, and leave the Fermi level within 0.5 eV of the gap.", "Doping only moves the Fermi level in the static crystal's bands, which is crude at 10²¹ per cm³. Phonon drag and polarons are left out, and whether the crystal can be so doped or so heated isn't calculated.", "The remaining notes are on the crystal's structure and ground state.", "A real form can lie above another if it is made at high pressure or temperature. DFT can also misrank two forms, as r²SCAN puts rutile above anatase, and hcp Co above bcc."], "caution": "Some of these results are doubtful; see the notes after them.", "structure": {"cell": {"a": 4.002, "c": 13.279}, "sites": [["Ba", "2a", 0, 0, 0], ["Zn", "4d", 0, 0.5, 0.25], ["P", "4e", 0, 0, 0.3586]], "relaxed_in": "r²SCAN", "starting_structure": "a measured one from the Crystallography Open Database"}, "values": {"net_doping_per_cm3": [1e+18, 1e+19, 1e+20, 1e+21], "seebeck_coefficient_microvolt_per_K": {"300 K": [-242, -177, -51, null], "600 K": [-77, -172, -98, null], "900 K": [-56, -97, -131, null]}, "seebeck_coefficient_with_scattering_by_density_of_states_microvolt_per_K": {"300 K": [-235, -137, -28, null], "600 K": [-134, -160, -59, null], "900 K": [-128, -135, -85, null]}, "seebeck_coefficient_by_axis_microvolt_per_K": {"a": {"300 K": [-308, -177, -51, null], "600 K": [-177, -209, -97, null], "900 K": [-120, -148, -132, null]}, "c": {"300 K": [125, -175, -57, null], "600 K": [208, 58, -104, null], "900 K": [165, 124, -113, null]}}, "conductivity_over_relaxation_time_1e18_per_ohm_m_s": {"300 K": [0.14, 0.96, 8.6, null], "600 K": [0.87, 1.3, 8.4, null], "900 K": [2.4, 2.6, 8.3, null]}, "conductivity_over_relaxation_time_by_axis_1e18_per_ohm_m_s": {"a": {"300 K": [0.17, 1.3, 12, null], "600 K": [0.96, 1.6, 11, null], "900 K": [2.8, 3.2, 11, null]}, "c": {"300 K": [0.062, 0.23, 2.3, null], "600 K": [0.68, 0.54, 2.3, null], "900 K": [1.6, 1.5, 2.4, null]}}, "undoped_seebeck_coefficient_microvolt_per_K": {"300 K": -59, "600 K": -58, "900 K": -50}, "undoped_seebeck_coefficient_with_scattering_by_density_of_states_microvolt_per_K": {"300 K": -131, "600 K": -126, "900 K": -127}, "undoped_seebeck_coefficient_by_axis_microvolt_per_K": {"a": {"300 K": -249, "600 K": -166, "900 K": -116}, "c": {"300 K": 325, "600 K": 218, "900 K": 169}}, "undoped_conductivity_over_relaxation_time_1e18_per_ohm_m_s": {"300 K": 0.091, "600 K": 0.85, "900 K": 2.4}, "undoped_conductivity_over_relaxation_time_by_axis_1e18_per_ohm_m_s": {"a": {"300 K": 0.091, "600 K": 0.92, "900 K": 2.8}, "c": {"300 K": 0.09, "600 K": 0.72, "900 K": 1.7}}, "undoped_carriers_of_each_sign_per_cm3": {"300 K": 5.5e+17, "600 K": 5.8e+18, "900 K": 1.8e+19}, "fermi_level_above_the_conduction_band_bottom_eV": {"300 K": [-0.04, 0.03, 0.2, null], "600 K": [-0.04, 0.0, 0.19, null], "900 K": [-0.02, 0.0, 0.17, null]}, "conductivity_mass_in_electron_masses": {"300 K": [0.29, 0.29, 0.33, null], "600 K": [0.31, 0.31, 0.34, null], "900 K": [0.33, 0.33, 0.35, null]}, "seebeck_mass_in_electron_masses": {"300 K": [0.37, 0.37, 0.37, null], "600 K": [0.37, 0.37, 0.38, null], "900 K": [0.38, 0.38, 0.39, null]}, "highest_power_factor_over_relaxation_time_1e10_W_per_m_K2_s": {"300 K": 3.2, "600 K": 8.3, "900 K": 15}, "doping_at_that_power_factor_per_cm3": {"300 K": 2e+19, "600 K": 6e+19, "900 K": 2e+20}, "seebeck_coefficient_at_that_power_factor_microvolt_per_K": {"300 K": -138, "600 K": -123, "900 K": -110}, "gap_of_these_bands_eV": 0.13}, "ground_state": {"method": "r²SCAN", "program": "dft", "energy_above_hull_meV_per_atom": 25, "magnetic_order": "none"}, "notes_on_the_results": {"notes": ["The undoped crystal's own electrons and holes change the coefficient by 10 μV/K or more up to 10¹⁸ per cm³ at 300 K, up to 10¹⁹ at 600 K and up to 10¹⁹ at 900 K, and the second set's often at heavier doping and lower temperature too. Those values hang on the gap, and on giving electrons and holes the same relaxation time. r²SCAN usually makes a gap too narrow. HSE06 gives these bands a gap of 0.53 eV.", "The bands have a gap of 0.13 eV, against a gap of 0.14 eV without spin–orbit coupling. A narrow gap or an overlap can change much with the method, and these results with it.", "Within 0.3 eV of their bottom, the conduction bands have minima at the zone-boundary point k = (0, 0, 1) (one valley). Here k is in the reciprocal axes of the conventional cell. Valleys with a barrier of under 15 meV between them count as one.", "A null Seebeck coefficient at one doping is where the Fermi level would lie over 0.5 eV beyond the gap, which wasn't calculated.", "The remaining notes are on the crystal's structure and ground state.", "The crystal lies 25 meV per atom above another structure of this formula, one built by analogy with a form of BaZn₂As₂, in space group Pnma.", "In r²SCAN, a gap as narrow as this crystal's is often half the real one, or less."]}, "run_times": {"this_property": ["r²SCAN+SOC single point with band energies, 2 runs (5 atoms, 147 k-points): 7 s (bands at 3 k-points) and 12 s (bands at 48 k-points) on 4 vCPUs (AMD EPYC).", "r²SCAN+SOC single point with band energies, 2 runs (5 atoms, 147 k-points): 6 s (bands at 60 k-points) and 11 s (bands at 88 k-points) on 16 vCPUs (AMD EPYC).", "BoltzTraP2, band interpolation and Boltzmann transport (5 atoms, 5 bands, 167 irreducible k-points): 14 s on 4 vCPUs (AMD EPYC).", "BoltzTraP2, band interpolation and search for valleys (5 atoms, 5 bands, 167 irreducible k-points): 9 s on 4 vCPUs (Intel Xeon).", "Together these used 7.3 vCPU-minutes."]}}